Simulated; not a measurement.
{"step": "Ru(cymene)(chd)* + O* → Ru(chd)* + cyclo[C(CH(CH3)2)CH(O)CHC(CH3)CHCH]*", "covered_by": "O*, 12 in the cell, or 7.5 a nm²", "abbreviations": {"cymene": "p-cymene, C10H14", "chd": "1,3-cyclohexadiene, C6H8"}, "face": "Ru(0001)", "about": "Part of a network of reactions for the thermal atomic layer deposition of Ru on itself. The slab was cut from the crystal at rev-vdW-DF2's lattice (a = 2.711, c = 4.276 Å), and is 6.4 Å thick, with its lowest 50% of atoms held. In rev-vdW-DF2's tests of this slab with Cl, CO and an adatom, a finer k-mesh than the energies' moved an energy of adsorption by up to 0.01 eV (0.5%), a wider cell (where the site was the same) by 0.01 eV (0.6%), and more held layers by 0.07 eV (3.3%), where the percentages are of those energies' mean size.", "method": "Plane-wave PAW DFT in our DFT code. rev-vdW-DF2 made the structures and vibrations, from starts that learned potentials proposed, and r²SCAN+rVV10, optB88-vdW and RPBE are single points on those structures. optB88-vdW is close kin to rev-vdW-DF2, so their agreement shows little. RPBE has no dispersion, so it binds large fragments too weakly, to the slab and to each other. A star marks what is adsorbed. Energies are electronic, with no zero-point energy unless they say so. PET-MAD ran with D3 dispersion. The slab is Ru100, with its lowest 50 atoms held, in a cell of 1.59 nm² by 30 Å, with a dipole correction. Its k-mesh is 2×2 shifted for structures and 3×3 shifted for energies, which are extrapolated from a Gaussian smearing of 0.2 eV. Each energy had a search for lower electronic states. rev-vdW-DF2's also tested for a magnet, and the other methods have spin only where it found one. In a bond or a structure the slab's atoms are marked (s) and the layer's (l), and z is from the slab's highest atom under the layer alone. Atoms count as bonded within 1.22 times the sum of their covalent radii plus 0.1 Å, and hollows of different stacking aren't told apart. Wavenumbers are with the slab held still, so by the reduced mass the stretch of a bond to one of its atoms is too low, by up to about half where that atom is much the lighter. The layer is held still too, so the stretch of a heavy atom's bond to one of its light atoms can be several times too low. The layer's copies are spectators, and whatever the equation names is added to them. Every structure has that same count, which stay whole on the slab but are arranged anew, and its energy is taken against the layer alone, as its own search arranged it, which needn't be the lowest way. What is added can squeeze the spectators into the rest of a small cell, which can cost more than on a wide face at this coverage. Only a metal atom that is added, bare or in a complex, may bond to spectators, and not if one of its ligands is their like. Any other bond to one counts as another species, and so as another step. Whether such a layer would form, or last at a process's temperature, isn't tested here. Each reactant and product is at its lowest found, in a cell of its own with the whole layer. But Ru(cymene)(chd)* was sought by landing the free molecule, so a lower form may lie behind a barrier. A path may pass through such a form, and the values still count from the given one.", "the_layer_alone_in_rev-vdW-DF2": {"copies_by_their_bonds": {"O to 3 Ru": 12}}, "search": "The learned potential PET-MAD began 64 scans, and refined the lowest.", "known_errors": ["Against 15 barriers of small molecules on Ru, Rh, Ir and NiAl, derived from measurements (three are those of functionals that match molecular beams, one of them RPBE), the mean absolute error was 0.41 eV (46% of the mean size) in rev-vdW-DF2, 0.50 (55%) in r²SCAN+rVV10, 0.35 (39%) in optB88-vdW and 0.16 (18%) in RPBE. On average rev-vdW-DF2 put the 7 from the gas 0.56 eV (77%) too low, the 5 splittings on the surface 0.29 eV (31%) too low and the 3 recombinations 0.28 eV (22%) too high. In rev-vdW-DF2, 29 differences between them of over 0.2 eV (0.87 on average) were 58% off, and 86% had the right sign. So rev-vdW-DF2 missed our pass mark (0.2 eV and 25%, with differences under 50% off and 85% right in sign). RPBE met it. Trends between faces are barely tested. No measured case had a halogen, a precursor or a large ligand, or was on Mo or a silicide.", "In all 26 whole reactions that were checked against tabulated enthalpies (of metal halides, carbonyls and RuO₄), all four methods put the way from the gaseous precursor to the film too far uphill, by a mean 1.6 to 1.9 eV a molecule (47% to 57% of the mean size). Their spread doesn't show this error, and how it's shared among the steps is unknown.", "That check is of clean faces. Among spectators only two values were checked, water's binding among O on Ru and CO's barrier to burning among O on Rh (with 0.44 of a layer, against the measured 0.5), and the mean absolute error was 0.18 eV (20% of the mean size) in rev-vdW-DF2, 0.33 (37%) in r²SCAN+rVV10, 0.18 (21%) in optB88-vdW and 0.27 (30%) in RPBE. These are too few for a pass.", "A lower arrangement may exist. A fragment that is no step's reactant has seldom had such a start.", "Of 161 random states and tops on covered faces, a search twice as long from another seed found one lower by over 0.1 eV for 29 (18%), by 1.12 eV at most, and only a higher one for 25. It found one for 1 of the 2 that had none.", "In 14 random cases with no spin in the narrower cells, VASP's r²SCAN+rVV10 gave the saddles' heights over their two ends within 0.008 eV of this program's on average (1.0% of their mean size), and 0.04 eV at worst."], "outcome": "Its barrier is unknown, which doesn't show that the step is slow. DFT converged no saddle on the lowest proposed path, and gave no sound estimate of its top.", "notes": ["Ru(cymene)(chd)* is bound differently on the clean face (C to 1 Ru (×3); H to 1 Ru), so the two faces' values are of unlike states."], "doubts": ["Some of these results are doubtful; see the notes after them."], "notes_on_the_results": {"doubts": ["Ru(cymene)(chd)* has no bond to the surface, but a Bader charge of +0.57 e in rev-vdW-DF2. The energy of such a transfer of charge depends on the cell's area, and these functionals tend to overstate it."]}, "run_times": ["a search for a fragment's layers with the learned potential PET-MAD (137 atoms): 3,325 s on 16 vCPUs (AMD EPYC).", "anneals by molecular dynamics, and relaxations with a learned potential, and not DFT (112 atoms): 113 s on one shared H100.", "relaxations with a learned potential, and not DFT (112 atoms): 1 s on one shared H100.", "rev-vdW-DF2 relaxation of a slab in our DFT code, 4 runs (112 atoms): 83 to 99 s each on 16 vCPUs (AMD EPYC).", "rev-vdW-DF2 single point on a slab in our DFT code, with a search for lower electronic states, 3 runs (112 atoms): 63 to 832 s each on 16 vCPUs (AMD EPYC).", "a search for a fragment's poses with the learned potential PET-MAD (139 atoms): 688 s on 16 vCPUs (AMD EPYC).", "a search for a step's saddles with the learned potential PET-MAD, 2 runs (140 to 152 atoms): 8,344 to 8,853 s each on 16 vCPUs (AMD EPYC, Intel Xeon).", "a search for a fragment's poses among spectators with the learned potential PET-MAD (151 atoms): 557 s on 16 vCPUs (AMD EPYC).", "rev-vdW-DF2 search for a saddle and its ends in our DFT code, with the learned potential PET-MAD choosing the steps (152 atoms): 43,193 s on 16 vCPUs (Intel Xeon).", "r²SCAN+rVV10 single point on a slab in our DFT code, with a search for lower electronic states (112 atoms): 356 s on 16 vCPUs (AMD EPYC).", "optB88-vdW single point on a slab in our DFT code, with a search for lower electronic states (112 atoms): 100 s on 16 vCPUs (AMD EPYC).", "RPBE single point on a slab in our DFT code, with a search for lower electronic states (112 atoms): 85 s on 16 vCPUs (AMD EPYC).", "rev-vdW-DF2 relaxation of a held top in our DFT code, with the learned potential PET-MAD choosing the steps (152 atoms): 939 s on 16 vCPUs (AMD EPYC)."]}